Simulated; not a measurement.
{"formula": "KVO3", "space_group": "Pbcm", "property": "the electronic and static permittivities, Born charges and optical vibrations at Γ", "method": {"name": "the dielectric response, starting from the crystal as relaxed in r²SCAN+rVV10", "program": "our DFT code", "run_in": "r²SCAN+rVV10", "as_run": ["Our DFT code calculated the response to a field by perturbation theory in r²SCAN, and the vibrations at Γ from displacements in r²SCAN+rVV10, for the relaxed crystal."], "by_quantity": ["birefringence: r²SCAN, of the electrons alone, at long wavelengths; in size", "electronic permittivity: r²SCAN", "refractive index: r²SCAN, of the electrons alone, at long wavelengths"], "in_general": "Perturbation theory gives the electronic permittivity and, except in most magnets, the Born charges. Where it can't take the ground state's functional, another stands in. Harmonic vibrations give the ions' part. Against measurements, r²SCAN's electronic permittivity was typically 5% off (HSE06's 2%), at worst 31% high or 66% low, and the top frequency 3%. Across 120 crystals, r²SCAN's static permittivity was typically 4% off below 20, and 21% above. Our DFT code gives the electrons' response and force constants. A repeat uses VASP. Our own scripts take slopes where runs give only forces or Berry phases, impose symmetry and sum rules, find the modes, and apply Gonze and Lee's formulas."}, "notes": ["Our DFT code calculated the response to a field by perturbation theory in r²SCAN, and the vibrations at Γ from displacements in r²SCAN+rVV10, for the relaxed crystal."], "structure": {"cell": {"a": 5.114, "b": 10.577, "c": 5.616}, "sites": [["K", "4d", 0.0621, 0.1041, 0.25], ["V", "4d", 0.4726, 0.8407, 0.25], ["O", "4c", 0.4131, 0.25, 0], ["O", "4d", 0.1509, 0.8504, 0.25], ["O", "4d", 0.3993, 0.4823, 0.25]], "relaxed_in": "r²SCAN+rVV10", "starting_structure": "a measured one from the Crystallography Open Database"}, "values": {"electronic_permittivity": "3.22 (in r²SCAN)", "static_permittivity": 10.6, "refractive_index": "1.795 (in r²SCAN)", "birefringence": "0.123 (in r²SCAN)", "lowest_optical_vibration_at_Γ_in_cm⁻¹": 49, "highest_vibration_at_Γ_without_the_longitudinal_shift_in_cm⁻¹": 1002, "highest_vibration_at_Γ_with_the_longitudinal_shift_in_cm⁻¹": 1019}, "notes_on_the_results": {"notes": ["Electronic permittivity ε∞, with the ions held: 2.96 along a, 3.31 along b and 3.40 along c, with a mean of 3.22. Well below the gap and above the vibrations, the mean gives a refractive index of 1.795, and the birefringence is 0.123.", "Born charges in e, as means over directions: K +1.25 (principal values +1.09, +1.24 and +1.43), V +3.83 (principal values +3.01, +3.91 and +4.57), O1 −2.23 (principal values −4.90, −0.91 and −0.86), O2 −1.36 (principal values −2.42, −0.89 and −0.76), O3 −1.49 (principal values −2.84, −0.90 and −0.74).", "Static permittivity, with the ions free and the cell held: 5.84 along a, 5.96 along b and 20.0 along c, with a mean of 10.6. Of the 7.38 that the ions add to the mean, 4.62 comes from the vibration at 49 cm⁻¹ (kinetic energy 52% K and 43% O) and 0.73 from that at 688 cm⁻¹ (81% O and 19% V). The polar vibrations' mean frequency, weighted by what each adds and taken over inverse squares, is 61 cm⁻¹.", "Optical vibrations at Γ, without the longitudinal shift, run from 49 to 1002 cm⁻¹, and number 57. The lowest one's kinetic energy is 52% K and 43% O, and the highest one's 75% O and 24% V. With the field that a long polar wave brings, the highest frequency in any direction is 1019 cm⁻¹, and that vibration's kinetic energy is 69% O and 31% V."]}, "run_times": {"this_calculation": ["Our DFT code, r²SCAN+rVV10 finite-difference Γ-point phonons with their ground state (20 atoms, 36 k-points): 47 s on 16 vCPUs (AMD EPYC).", "Our DFT code, r²SCAN DFPT permittivity and Born charges with their ground state (20 atoms, 36 k-points, further k-points of its own for the field's response): 9 s on 16 vCPUs (AMD EPYC).", "Together these used 15 vCPU-minutes."]}}